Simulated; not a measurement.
{"step": "SiH2Cl2* → SiH2Cl* + Cl*", "covered_by": "Si*, 25 in the cell, or 15.8 a nm²", "face": "PtSi(011)", "about": "Part of a network of reactions for the thermal atomic layer deposition of PtSi on itself. The slab was cut from the crystal at rev-vdW-DF2's lattice (a = 5.657, b = 3.626, c = 5.967 Å), and is 8.2 Å thick, with its lowest 50% of atoms held and Si outermost. In rev-vdW-DF2 it had the lowest surface energy of 37 endings of 9 low-index faces that aren't polar, each in its smallest cell, at chemical potentials midway between those of the film's equilibria with its two neighbouring solids. In rev-vdW-DF2's tests of this slab with Cl, CO and an adatom, a finer k-mesh than the energies' moved an energy of adsorption by up to 0.02 eV (1.4%), and more held layers by 0.11 eV (9.7%), where the percentages are of those energies' mean size.", "method": "Plane-wave PAW DFT in our DFT code. rev-vdW-DF2 made the structures and vibrations, from starts that learned potentials proposed, and r²SCAN+rVV10, optB88-vdW and RPBE are single points on those structures. optB88-vdW is close kin to rev-vdW-DF2, so their agreement shows little. RPBE has no dispersion, so it binds large fragments too weakly, to the slab and to each other. A star marks what is adsorbed. Energies are electronic, with no zero-point energy unless they say so. PET-MAD ran with D3 dispersion. The slab is Pt48Si48, with its lowest 48 atoms held, in a cell of 1.58 nm² by 30 Å, with a dipole correction. Its k-mesh is 2×2 shifted for structures and 2×2 shifted for energies, which are extrapolated from a Gaussian smearing of 0.2 eV. Each energy had a search for lower electronic states. rev-vdW-DF2's also tested for a magnet, and the other methods have spin only where it found one. In a bond or a structure the slab's atoms are marked (s) and the layer's (l), and z is from the slab's highest atom under the layer alone. Atoms count as bonded within 1.22 times the sum of their covalent radii plus 0.1 Å, and hollows of different stacking aren't told apart. Wavenumbers are with the slab held still, so by the reduced mass the stretch of a bond to one of its atoms is too low, by up to about half where that atom is much the lighter. The layer is held still too, so the stretch of a heavy atom's bond to one of its light atoms can be several times too low. The layer serves as the surface. Its atoms stay near their places in the lowest arrangement found in which all touch the slab, and none of the slab's moves by over about 1.8 Å. Each energy is taken against that layer alone. Whatever the equation names is added to the whole layer. Whether such a layer would form, or last at a process's temperature, isn't tested here. Each reactant and product is at its lowest found, in a cell of its own with the whole layer. But SiH2Cl2* was sought by landing the free molecule, so a lower form may lie behind a barrier. A path may pass through such a form, and the values still count from the given one.", "the_layer_alone_in_rev-vdW-DF2": {"copies_by_their_bonds": {"Si to 1 Pt and 1 Si": 13, "Si to 1 Si": 7, "Si to 1 Pt and 2 Si": 2, "Si to 2 Pt and 1 Si": 2, "no bond to the slab": 1}, "contacts_of_bonding_length_between_copies": {"Si–Si": 39}, "it_rebuilds_the_face": "It moves atoms of the slab by up to about 0.8 Å."}, "search": "The learned potential PET-MAD began 18 scans and 40 guesses with the bonds half made, and refined the lowest. DFT tried 1 of its lowest paths, and a lower one may exist. Moves between sites are taken to be faster than the step.", "known_errors": ["Against 15 barriers of small molecules on Ru, Rh, Ir and NiAl, derived from measurements (three are those of functionals that match molecular beams, one of them RPBE), the mean absolute error was 0.41 eV (46% of the mean size) in rev-vdW-DF2, 0.50 (55%) in r²SCAN+rVV10, 0.35 (39%) in optB88-vdW and 0.16 (18%) in RPBE. On average rev-vdW-DF2 put the 7 from the gas 0.56 eV (77%) too low, the 5 splittings on the surface 0.29 eV (31%) too low and the 3 recombinations 0.28 eV (22%) too high. In rev-vdW-DF2, 29 differences between them of over 0.2 eV (0.87 on average) were 58% off, and 86% had the right sign. So rev-vdW-DF2 missed our pass mark (0.2 eV and 25%, with differences under 50% off and 85% right in sign). RPBE met it. Trends between faces are barely tested. No measured case had a halogen, a precursor or a large ligand, or was on Mo or a silicide.", "That check is of clean faces. Among spectators only two values were checked, water's binding among O on Ru and CO's barrier to burning among O on Rh (with 0.44 of a layer, against the measured 0.5), and the mean absolute error was 0.18 eV (20% of the mean size) in rev-vdW-DF2, 0.33 (37%) in r²SCAN+rVV10, 0.18 (21%) in optB88-vdW and 0.27 (30%) in RPBE. These are too few for a pass.", "A lower arrangement may exist. A fragment that is no step's reactant has seldom had such a start.", "Of 161 random states and tops on covered faces, a search twice as long from another seed found one lower by over 0.1 eV for 29 (18%), by 1.12 eV at most, and only a higher one for 25. It found one for 1 of the 2 that had none.", "In 14 random cases with no spin in the narrower cells, VASP's r²SCAN+rVV10 gave the saddles' heights over their two ends within 0.008 eV of this program's on average (1.0% of their mean size), and 0.04 eV at worst."], "outcome": "The top is a saddle that was converged on DFT's forces, with a negative curvature along its mode. DFT relaxations from its two sides gave the structures before and after it. Those could stop at 0.05 eV/Å, so either may be a shelf and no true minimum.", "top_above_the_reactants_eV": {"covered": {"rev-vdW-DF2": 0.54, "r²SCAN+rVV10": 0.6, "optB88-vdW": 0.56, "RPBE": 0.7, "range": "0.16 eV, 27% of their mean size (0.06 eV without RPBE)"}, "clean": {"rev-vdW-DF2": 0.43, "r²SCAN+rVV10": 0.42, "optB88-vdW": 0.52, "RPBE": 0.67}}, "top_above_the_free_molecule_eV": {"covered": {"rev-vdW-DF2": 0.12, "r²SCAN+rVV10": 0.17, "optB88-vdW": 0.05, "RPBE": 0.93, "range": "0.88 eV, 277% of their mean size (0.12 eV without RPBE)", "signs": "agree"}, "clean": {"rev-vdW-DF2": 0.07, "r²SCAN+rVV10": 0.01, "optB88-vdW": 0.06, "RPBE": 0.89}}, "top_above_the_products_eV": {"covered": {"rev-vdW-DF2": 1.78, "r²SCAN+rVV10": 1.72, "optB88-vdW": 1.99, "RPBE": 1.77, "range": "0.27 eV, 15% of their mean size (0.27 eV without RPBE)"}, "clean": {"rev-vdW-DF2": 1.76, "r²SCAN+rVV10": 2.0, "optB88-vdW": 1.79, "RPBE": 2.0}}, "reaction_energy_eV": {"covered": {"rev-vdW-DF2": -1.24, "r²SCAN+rVV10": -1.11, "optB88-vdW": -1.44, "RPBE": -1.07, "range": "0.37 eV, 30% of their mean size (0.33 eV without RPBE)", "signs": "agree"}, "clean": {"rev-vdW-DF2": -1.33, "r²SCAN+rVV10": -1.58, "optB88-vdW": -1.27, "RPBE": -1.34}}, "rise_of_the_top_from_the_clean_face_eV": {"rev-vdW-DF2": 0.05, "r²SCAN+rVV10": 0.16, "optB88-vdW": -0.02, "RPBE": 0.04, "range": "0.18 eV, of values near zero (0.18 eV without RPBE)", "signs": "too near zero to tell"}, "rates": {"about": "By transition-state theory, at kT/h over the highest in free energy of the top and the two sides, with no tunnelling, diffusion or count of equivalent paths. Where two fragments meet, a constant is per site, and is to be multiplied by both coverages. The adsorbate's atoms vibrate harmonically on a rigid slab, with imaginary modes and those under 50 cm⁻¹ raised to that, which understates the entropy of what is loosely bound. They leave out the layer's own vibrations and the entropy of its arrangements.", "°C": [200, 300, 400], "forward": {"rev-vdW-DF2_zero_point_change_to_the_top_eV": -0.02, "rev-vdW-DF2_prefactor_over_the_top_at_300_°C_per_s": "7.4e+11", "log10_rate_constant_per_s": {"rev-vdW-DF2": [6.3, 7.3, 8.0], "r²SCAN+rVV10": [5.7, 6.8, 7.5], "optB88-vdW": [6.1, 7.1, 7.9], "RPBE": [4.6, 5.9, 6.8], "range": [1.7, 1.4, 1.2], "range_without_RPBE": [0.6, 0.5, 0.5]}}, "backward": {"rev-vdW-DF2_zero_point_change_to_the_top_eV": 0.0, "rev-vdW-DF2_prefactor_over_the_top_at_300_°C_per_s": "2.4e+12", "log10_rate_constant_per_s": {"rev-vdW-DF2": [-6.6, -3.3, -0.9], "r²SCAN+rVV10": [-5.9, -2.7, -0.5], "optB88-vdW": [-8.8, -5.1, -2.5], "RPBE": [-6.4, -3.1, -0.8], "range": [2.9, 2.4, 2.0], "range_without_RPBE": [2.9, 2.4, 2.0]}}, "from_the_gas": {"about": "Of an ideal gas that is trapped at every collision, and then either leaves or takes this step, on 15 sites a nm².", "collisions_per_site_and_s_at_10_Pa": [8000.0, 7300.0, 6700.0], "log10_chance_per_collision": {"rev-vdW-DF2": [-5.4, -5.0, -4.7], "r²SCAN+rVV10": [-6.0, -5.5, -5.1], "optB88-vdW": [-4.7, -4.4, -4.2], "RPBE": [-14.1, -12.2, -10.8], "range": [9.4, 7.8, 6.6], "range_without_RPBE": [1.3, 1.1, 0.9]}}}, "in_rev-vdW-DF2": {"apart": {"SiH2Cl2*": "no bond to the slab", "Cl*": "Cl to 1 Si", "SiH2Cl*": "Si to 1 Si"}, "along_the_path": {"before": {"eV_against_the_top_on_the_structures_mesh": -0.46, "parting_Si2–Cl5_Å": 2.06, "bonded": "no bond to the slab"}, "top": {"eV_against_the_top_on_the_structures_mesh": 0.0, "parting_Si2–Cl5_Å": 2.21, "bonded": "Si to 1 Si"}, "after": {"eV_against_the_top_on_the_structures_mesh": -0.93, "parting_Si2–Cl5_Å": 3.37, "bonded": "Si to 1 Si; Cl to 1 Si"}}, "at_the_top": {"bonds_to_the_slab_Å": {"Si2–Si(l)": [2.56]}, "own_bonds_Å": {"Cl1–Si2": 2.2, "Si2–H3": 1.49, "Si2–H4": 1.5, "Si2–Cl5": 2.21}, "bader_charge_e": -0.32, "bader_charges_e": {"Cl1": -0.73, "Si2": 2.4, "H3": -0.63, "H4": -0.64, "Cl5": -0.72}, "work_function_eV": {"the_layer_alone": 4.58, "with_it": 5.05}, "wavenumbers_cm-1": "83i 24 35 46 108 115 197 330 387 521 669 915 925 2107 2142", "structure_Å": "Cl1 0.00 0.00 4.44; Si2 -2.09 -0.63 4.69; H3 -2.01 -0.42 6.16; H4 -2.20 -2.10 4.44; Cl5 -4.11 0.27 4.65; Si(l) -2.31 -0.06 2.20"}}, "notes": ["SiH2Cl2* is taken as it lands from the gas, with no full bond from its Si to the slab. A form with one may be much lower, and may be the one in which it lands on another face.", "The two faces' tops are bound in unlike ways, so their difference includes a change of path.", "In RPBE the reactant lies above the free molecule at this structure, so barriers and rates from that state mean little there."], "doubts": ["Some of these results are doubtful; see the notes after them."], "notes_on_the_results": {"doubts": ["Cl* moves distant atoms of the slab or the layer by up to 0.86 Å, so its energy may include a change of the face itself.", "SiH2Cl* moves distant atoms of the slab or the layer by up to 0.87 Å, so its energy may include a change of the face itself."]}, "run_times": ["a search for a fragment's layers with the learned potential PET-MAD (124 atoms): 2,722 s on 16 vCPUs (AMD EPYC).", "anneals by molecular dynamics, and relaxations with a learned potential, and not DFT (121 atoms): 119 s on one shared H100.", "relaxations with a learned potential, and not DFT (121 atoms): 1 s on one shared H100.", "rev-vdW-DF2 relaxation of a slab in our DFT code, 4 runs (121 atoms): 138 to 180 s each on 16 vCPUs (AMD EPYC).", "rev-vdW-DF2 single point on a slab in our DFT code, with a search for lower electronic states, 4 runs (121 to 126 atoms): 53 to 506 s each on 16 vCPUs (AMD EPYC).", "a search for a fragment's poses with the learned potential PET-MAD (126 atoms): 609 s on 16 vCPUs (AMD EPYC).", "a search for a step's saddles with the learned potential PET-MAD (126 atoms): 2,478 s on 16 vCPUs (Intel Xeon).", "rev-vdW-DF2 search for a saddle and its ends in our DFT code, with the learned potential PET-MAD choosing the steps (126 atoms): 1,444 s on 16 vCPUs (Intel Xeon).", "r²SCAN+rVV10 single point on a slab in our DFT code, with a search for lower electronic states, 2 runs (121 to 126 atoms): 212 to 326 s each on 16 vCPUs (AMD EPYC).", "optB88-vdW single point on a slab in our DFT code, with a search for lower electronic states, 2 runs (121 to 126 atoms): 74 to 151 s each on 16 vCPUs (Intel Xeon).", "RPBE single point on a slab in our DFT code, with a search for lower electronic states, 2 runs (121 to 126 atoms): 65 to 184 s each on 16 vCPUs (AMD EPYC, Intel Xeon).", "rev-vdW-DF2 force constants of an adsorbate by finite differences in our DFT code (126 atoms): 620 s on 16 vCPUs (AMD EPYC)."]}